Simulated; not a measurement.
{"molecule": "(SiCl3)2O", "what": "The cross section and rate for the ionisation of hexachlorodisiloxane by electrons, with its polarisability, in the gas", "formula": "Cl6OSi2", "smiles": "Cl[Si](Cl)(Cl)O[Si](Cl)(Cl)Cl", "about": "Each species is calculated as one molecule in vacuum, in its lowest form found. Molecules are chosen to fill series, and some have never been made.", "series": ["The ions of siloxanes, in the gas"], "method": {"structure": "The lowest form found of the neutral, a singlet, from starts that the learned potential OrbMol-v2 proposed. It was relaxed in ωB97X-D3(BJ), in PySCF.", "cross_section": "The binary-encounter-Bethe (BEB) model of Kim and Rudd (Phys. Rev. A 50, 3954), a formula with no fitted constant, on the binding and kinetic energies of Hartree–Fock orbitals from PySCF 2.15.1. Those are in def2-TZVP. The level with the largest share (93%) of the orbital that ωB97X-D3(BJ)'s ion lacks is moved to ωB97M-V's vertical ionisation energy, as is any that lies above that, and the others keep Hartree–Fock's energies, which are often too deep. The rates depend strongly on those levels, so they're rougher than the peak. It's the total over all the ions that a collision gives, but leaves out excitation followed by autoionisation. Orbitals of like energies are listed together. Atoms beyond Ne have that basis uncontracted, and SBKJC core potentials, after Huo and Kim (Chem. Phys. Lett. 319, 576). Ionisation from those cores is left out.", "on_G₀W₀'s_levels": "The same sum, on ωB97X-D3(BJ)'s orbitals in that basis, with their binding energies from PySCF's G₀W₀ (density-fitted, by analytic continuation), and with no level moved. Each estimates a band of the photoelectron spectrum, without spin–orbit coupling, though beyond about 20 eV a real band often breaks up into satellites. Levels that DFT puts deeper than 40 eV only keep DFT's energies, and are marked so. A level's make-up is Löwdin's, in the free atoms' orbitals.", "dipole_and_polarisability": "ωB97M-V without its VV10 term, in PySCF, with all electrons in x2c-TZVPPall and diffuse functions. The polarisability is the electronic part alone, from the dipole in small static fields."}, "checks_against_measurements": ["On 13 measured peak cross sections of main-group molecules (etchants, CO2 and halides of Si, Ga, Ge and Sn), BEB on Hartree–Fock's levels is off by a mean of 1.54 Å² (20.6%), and it misses the limits that were set beforehand (20% in values, 50% in their differences, and 85% of those with the right sign). Its mean signed error is -9.8%, and its largest is 3.71 Å². Its differences between related molecules are 38% off, and 10 of the 11 that are clearly not zero have the right sign. On those 13, BEB on G₀W₀'s levels is off by 22.7%, and misses the limits too. On 7 more (alcohols, oxides of nitrogen and C2H2), which are too few to judge, the two are off by 12.5% and 20.6%, or 16.1% and 19.5% with a rough value for SiMe4.", "The rates, and the cross sections away from the peak, aren't checked.", "On 240 measured photoelectron bands up to 20 eV, of 50 small closed-shell molecules with no metal (matched in order), G₀W₀ is off by a mean of 0.24 eV (1.6%) and at most 1.0 eV, which passes the limit of 3% that was set beforehand. On 58 measured first bands of closed shells, many with heavy atoms, G₀W₀ is off by a mean of 0.15 eV (1.3%) and at most 0.5 eV, which passes the limit of 3% that was set beforehand. Radicals' aren't checked.", "On 16 measured polarisabilities (of hydrides, halides, three metallocenes and OsO4), ωB97M-V is off by a mean of 0.31 Å³ (3.6%), which passes the limit of 6% that was set beforehand, as do its trends. Its mean signed error is -2.2%, and its largest is 0.93 Å³. Its differences between related molecules are 11% off, and 23 of the 23 that are clearly not zero have the right sign."], "vertical_ionisation_energy_eV": {"ωB97M-V": 11.81, "PBE0-D3(BJ)": 11.06, "r²SCAN-D4": 10.59, "B2GP-PLYP-D3(BJ)": 11.57, "CCSD(T)": 12.01}, "Hartree–Fock_orbitals_[binding_eV,kinetic_eV,electrons]": [[12.9, 25.1, 4, "moved to the ionisation energy"], [13.2, 26.0, 8], [13.9, 24.5, 8], [14.1, 22.9, 2], [14.5, 23.3, 2], [15.2, 32.6, 4], [16.0, 22.1, 4], [17.8, 29.8, 2], [17.8, 36.6, 4], [19.0, 25.2, 2], [22.3, 39.3, 2], [30.5, 14.9, 8], [31.5, 14.7, 2], [31.7, 12.7, 2], [38.4, 69.4, 2], [560.9, 794.3, 2]], "BEB_cross_section_Å²": {"12 eV": 0.0367, "15 eV": 1.58, "20 eV": 6.85, "30 eV": 14.6, "50 eV": 21.2, "70 eV": 22.7, "100 eV": 22.1, "200 eV": 17.4, "500 eV": 10.1, "1000 eV": 6.11}, "its_peak": {"eV": 75, "Å²": 22.7}, "BEB_rate_coefficient_for_Maxwellian_electrons_m³_per_s": {"kT = 2 eV": {"value": 2.2e-16, "with_the_methods'_highest_and_lowest_ionisation_energies": [2.1e-16, 3.2e-16]}, "kT = 3 eV": {"value": 2.7e-15, "with_the_methods'_highest_and_lowest_ionisation_energies": [2.6e-15, 3.3e-15]}, "kT = 5 eV": {"value": 2.3e-14, "with_the_methods'_highest_and_lowest_ionisation_energies": [2.2e-14, 2.5e-14]}, "kT = 10 eV": {"value": 1.4e-13, "with_the_methods'_highest_and_lowest_ionisation_energies": [1.4e-13, 1.5e-13]}}, "on_G₀W₀'s_levels": {"G₀W₀_levels_[binding_eV,kinetic_eV,electrons,make-up]": [[12.2, 25.4, 4, "100% Cl 3p"], [12.3, 31.4, 2, "86% Cl 3p"], [12.4, 26.6, 6, "95% Cl 3p"], [13.1, 25.1, 8, "94% Cl 3p"], [13.3, 23.0, 2, "97% Cl 3p"], [13.6, 25.8, 2, "81% Cl 3p"], [14.0, 34.3, 4, "65% Cl 3p, 29% O 2p"], [15.1, 22.2, 4, "79% Cl 3p"], [16.1, 33.0, 2, "39% Cl 3p, 37% O 2p"], [16.1, 33.6, 2, "40% O 2p, 37% Cl 3p"], [16.5, 29.6, 2, "53% Cl 3p, 20% O 2p"], [17.6, 22.4, 2, "57% Cl 3p"], [20.1, 36.7, 2, "54% O 2p"], [25.9, 15.0, 8, "84% Cl 3s"], [26.7, 15.9, 2, "75% Cl 3s"], [26.9, 12.6, 2, "72% Cl 3s"], [32.4, 68.5, 2, "72% O 2s"], [524.4, 793.8, 2, "100% O 1s", "DFT's"]], "BEB_cross_section_Å²": {"15 eV": 2.35, "20 eV": 8.47, "30 eV": 17.1, "50 eV": 24.1, "70 eV": 25.5, "100 eV": 24.6, "200 eV": 19.2, "500 eV": 11.1, "1000 eV": 6.65}, "its_peak": {"eV": 72, "Å²": 25.5}, "BEB_rate_coefficient_for_Maxwellian_electrons_m³_per_s": {"kT = 2 eV": 3e-16, "kT = 3 eV": 3.4e-15, "kT = 5 eV": 2.8e-14, "kT = 10 eV": 1.7e-13}, "agreement": "Its first level, at 12.13 eV, is 3% above ωB97M-V's vertical ionisation energy without its spin–orbit shift. Its peak is 12% above that on Hartree–Fock's levels, and its rate at kT = 3 eV is 29% above theirs."}, "in_ωB97M-V": {"dipole_moment_D": 0.02, "mean_polarisability_Å³": 18.6}, "atoms_in_ωB97X-D3(BJ)_Å": "Cl 0.000 0.000 0.000; Si 0.408 1.668 1.057; Cl -0.445 3.264 0.174; Cl -0.297 1.459 2.939; O 2.008 1.906 1.101; Si 3.308 1.438 1.943; Cl 3.118 -0.507 2.453; Cl 4.935 1.692 0.784; Cl 3.474 2.557 3.612", "run_times": ["ωB97X-D3(BJ) relaxations of a neutral species, with its vibrations, and its single points in four functionals and with spin–orbit coupling, and its ions at that structure, its Hartree–Fock orbitals and its dipole in small fields, in PySCF (9 atoms): 1,902 s on 8 vCPUs (AMD EPYC).", "ωB97X-D3(BJ) single points of a neutral and its cation, with the neutral's Hartree–Fock orbitals and G0W0 levels, in PySCF (9 atoms): 279 s on 8 vCPUs (Intel Xeon)."]}